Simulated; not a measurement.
{"formula": "YCuOTe", "space_group": "P4/nmm", "property": "dielectric response", "method": {"name": "r²SCAN perturbation theory, at 0 K", "program": "dft", "known_error": "In our tests against measurements, in r²SCAN, electronic permittivities over 5, in transition metals' compounds, were typically 16% too high (12 crystals), and static ones under 20 in those compounds were 13% off (10, mostly measured at room temperature)."}, "notes": ["Our six compounds of Cu had electronic permittivities 15 to 38% too high.", "The indices and the reflectance, at normal incidence, hold well below the gap and above the vibrations, and the polarisability is by Clausius and Mossotti's relation. A single permittivity is a mean over directions, and the single index and the reflectance follow from the mean electronic permittivity. The principal indices are listed lowest first, and the birefringence is their spread.", "Tensors have x along a and y in the plane of a and b, and a Born tensor is that of the atom at its site's listed position, with a row for each direction of the field.", "The listed frequencies are harmonic, at Γ and transverse, with each degenerate set given once. Stability away from Γ wasn't calculated.", "The values leave out spin–orbit coupling.", "The remaining notes are on the crystal's structure and ground state.", "r²SCAN puts Cu's and Ag's filled d levels too high, so such a compound's gap is typically 0.6 to 1.1 eV too narrow, and can close.", "With spin–orbit coupling a gap in r²SCAN is usually too narrow, so it needn't be nearer the real one than the gap without."], "caution": "Some of these results are doubtful; see the notes after them.", "values": {"static_permittivity": 18.4, "electronic_permittivity": 7.96, "ionic_permittivity": 10.4, "refractive_index": 2.82, "principal_refractive_indices": [2.689, 2.886, 2.886], "birefringence": 0.197, "reflectance_below_the_gap": 0.227, "electronic_polarisability_Å3_per_formula_unit": 12.4, "static_permittivity_tensor": [[19.6, 0, 0], [0, 19.6, 0], [0, 0, 16.0]], "electronic_permittivity_tensor": [[8.33, 0, 0], [0, 8.33, 0], [0, 0, 7.23]], "born_charges_e": [{"site": "Y", "mean": 4.58, "tensor": [[4.45, 0, 0], [0, 4.45, 0], [0, 0, 4.84]]}, {"site": "Cu", "mean": 0.83, "tensor": [[0.88, 0, 0], [0, 0.88, 0], [0, 0, 0.73]]}, {"site": "O", "mean": -3.29, "tensor": [[-3.05, 0, 0], [0, -3.05, 0], [0, 0, -3.79]]}, {"site": "Te", "mean": -2.12, "tensor": [[-2.29, 0, 0], [0, -2.29, 0], [0, 0, -1.77]]}], "infrared_active_frequencies_cm-1": [60, 97, 111, 154, 349, 445], "permittivity_that_each_adds": [2.02, 0.87, 2.69, 0.86, 2.77, 1.19], "other_optical_frequencies_cm-1": [51, 110, 130, 143, 161, 226, 343, 490], "highest_polar_longitudinal_frequency_cm-1": 547}, "structure": {"origin_choice": 2, "cell": {"a": 3.982, "c": 9.391}, "sites": [["Y", "2c", 0.25, 0.25, 0.3862], ["Cu", "2a", 0.75, 0.25, 0], ["O", "2b", 0.75, 0.25, 0.5], ["Te", "2c", 0.25, 0.25, 0.8141]], "relaxed_in": "r²SCAN", "starting_structure": "a calculated one from the Open Quantum Materials Database"}, "ground_state": {"method": "r²SCAN", "program": "dft", "energy_above_hull_meV_per_atom": 43, "magnetic_order": "none"}, "notes_on_the_results": {"notes": ["The k-mesh may be coarse for the vibrations. It wasn't refined further, since a small error in their forces would change the static permittivity by under 4%.", "Of the 10.4 that the ions add to the mean permittivity, 2.77 comes from the vibration at 349 cm⁻¹ (kinetic energy 86% O and 13% Y), 2.69 from that at 111 cm⁻¹ (48% Cu and 47% Te) and 2.02 from that at 60 cm⁻¹ (52% Y and 31% Cu). The polar vibrations' mean frequency, weighted by what each adds and taken over inverse squares, is 105 cm⁻¹.", "The lowest optical vibration's kinetic energy is 50% Cu and 49% Te, and the highest one's 99% O.", "The structure's symmetry forbids piezoelectricity."]}, "run_times": {"this_property": ["r²SCAN DFPT Γ-point phonons, permittivity and Born charges with their ground state (8 atoms, 100 k-points, 500-point k-mesh for the density and further k-points of its own for the field's response): 40 s on 16 vCPUs (AMD EPYC)."]}}